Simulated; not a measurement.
{"material": "Hf0.25Zr0.75O2 with Al on 6.25% of the cation sites and compensating vacancies on 1.56% of the O sites, stress-free", "series": ["Fluorite oxides with 2 Al on cation sites and 1 anion vacancy, in a cell of 32 formula units, stress-free: the host changes", "Hf0.25Zr0.75O2 with 2 X on cation sites and 1 anion vacancy, in a cell of 32 formula units, stress-free: the element X changes", "Hf0.25Zr0.75O2 with 2n Al on cation sites and n anion vacancies, in a cell of 32 formula units, stress-free: the number n changes"], "method": "Plane-wave PAW DFT in our DFT code, with static nuclei, in a neutral periodic cell of 32 formula units, Zr23Hf7Al2O63. Structures were searched with the learned potential PET-MAD, which also proposed the steps, and relaxed on r²SCAN+rVV10's forces at the k-point (¼, ¼, ¼). Values in r²SCAN, PBEsol and LDA are each relaxed again in that functional, on its own lattice, and HSE06's are single points on the r²SCAN+rVV10 structures. Energies, gaps and charges are taken on four k-points that include Γ, after a search for lower electronic states, which also tries spin in the main method, and in the others if the gap is narrow. A gap is between the last filled and the first empty level there, a defect's included. The smooth cutoff is centred at 570 eV, or 510 eV in HSE06. The cell's edges are free and its angles held. The polar phase's long axis is a, its polar and spacer layers alternate along b, and its polar axis is c. Space groups are those of the pure oxides. The starting state was tested for a plateau by relaxing its atoms further, towards 0.001 eV/Å, and then its cell if they moved, and any fall of over 0.5 meV per formula unit was kept. The reversed states and any minimum on a route weren't tested so. The cations are in one fixed quasi-random arrangement. Coordinations are Hoppe's effective ones, with their weighted bond lengths. The dopants' and vacancies' sites aren't searched again in the reversed state, so it can differ in energy. Uniform reversal is a climbing elastic band on which the rows of anions along c are held in step, as is the ions' net shift along a and b. The atoms are otherwise free. A barrier is its top over the starting state. That top wasn't tested for a second unstable direction, so a lower way may lie beside it. The polarisation is half the charge that a reversal moves along c, by Berry phases. Those phases, and the images' and the reversed state's energies, are at (¼, ¼, ¼). The steepest slope is the field along c at which the band's own path would run downhill throughout. Nothing is relaxed in a field, so it only estimates the intrinsic coercive field. Real films switch by nuclei and moving walls, at lower fields. The free path holds no atoms, and its barrier depends on the cell's size. It was searched with PET-MAD, on which its way between the saddles rests. The other methods have only the saddle that is highest in the main one.", "known_errors": ["The checks against measurements give mean differences, for r²SCAN+rVV10 unless another method is named. Our marks were set beforehand. A value's is in brackets, and changes between compositions or stresses have to be within 50% of their size, with 80% going the right way.", "The polarisation by the tetragonal route, against spontaneous ones inferred from Y-doped HfO2 films: 12% off on 3 values (mark 20%). This met our marks.", "That polarisation, against √3 times the remanent one of (111) HfO2 films with Ce, Y or Zr: 2.1 times as large on 5 values (mark 20%); the changes are 46% off; 2 of 2 go the right way. This missed our marks. A remanent value counts only the part of a film that is polar and switches.", "The steepest slope of a uniform reversal's energy against its polarisation, on the route where it's least, against the coercive fields along c of (111) HfO2 films with Ce, Y or Zr: 7.7 times as large on 5 values (mark 50%). This missed our marks. Films switch by nuclei and moving walls.", "Barriers have no measured values. Other dopants weren't checked, nor the effects of vacancies or strain.", "VASP's r²SCAN+rVV10 differs by 4% on 22 barriers (of 74 meV per formula unit on average).", "In undoped crystals, on 24 barriers (of 106 meV per formula unit on average), the differences from the RPA are 5% for r²SCAN+rVV10, 7% for r²SCAN, 5% for PBEsol, 9% for LDA and 12% for HSE06.", "The free path is searched twice, the second time harder, and the lower sound one is kept. ", "Our DFT code warns that the Berry phases' mesh is coarse, but 2×2×4 k-points changed 15 polarisations by 0.3% at most.", "Another quasi-random arrangement of the dopants changed 48 uniform barriers by 11% on average, and 37 meV per formula unit at most."], "doubts": ["Some of these results are doubtful; see the notes after them."], "starting_state": {"r²SCAN+rVV10": {"a_b_c_A": [5.249, 5.032, 5.062], "volume_per_cation_site_A3": 33.42, "by_element": {"Al": {"coordination": 4.9, "bond_A": 1.894, "bader_charge_e": 2.59}, "Zr": {"coordination": 6.5, "bond_A": 2.137, "bader_charge_e": 2.69}, "Hf": {"coordination": 6.6, "bond_A": 2.124, "bader_charge_e": 2.73}, "O": {"coordination": 3.3, "bond_A": 2.115, "bader_charge_e": -1.37}}, "mean_anion_shifts_from_fluorite_A": {"tetragonal_along_a": 0.353, "polar_along_c": 0.227, "antipolar_along_c": 0.236}}, "gap_eV": {"r²SCAN+rVV10": 4.05, "HSE06": 5.17}}, "uniform_reversal": {"by the tetragonal structure": {"motion": "The threefold oxygens go back through their fluorite sites, and the same layers end polar.", "barrier_meV_per_formula_unit": {"r²SCAN+rVV10": 38.6, "PBEsol": 37.9, "HSE06": 35.0}, "polarisation_uC_per_cm2": {"r²SCAN+rVV10": 39.3, "PBEsol": 42.7}, "steepest_slope_as_a_field_there_and_back_MV_per_cm": {"r²SCAN+rVV10": [7.9, 3.7], "PBEsol": [7.2, 3.6]}, "reversed_state's_energy_meV_per_formula_unit": {"r²SCAN+rVV10": 37.8, "PBEsol": 33.6}, "r²SCAN+rVV10": {"tetragonal_minimum": "yes", "anions'_mean_travel_against_the_cations_A": 0.424, "effective_charge_of_an_anion_over_that_travel_e": -1.97, "images": {"charge_switched_uC_per_cm2": [0.0, 5.9, 12.3, 20.7, 24.8, 31.4, 39.9, 47.7, 54.9, 61.5, 67.5, 72.5, 78.7], "energy_meV_per_formula_unit": [0.0, 3.8, 11.9, 17.7, 16.5, 11.7, 8.1, 12.9, 23.9, 33.4, 38.1, 38.8, 37.8], "largest_force_left_eV_per_A": 0.03}}, "top": {"r²SCAN+rVV10": {"a_b_c_A": [5.255, 5.051, 5.065], "volume_per_cation_site_A3": 33.61, "by_element": {"Al": {"coordination": 4.9, "bond_A": 1.919, "bader_charge_e": 2.6}, "Zr": {"coordination": 6.2, "bond_A": 2.125, "bader_charge_e": 2.69}, "Hf": {"coordination": 6.5, "bond_A": 2.122, "bader_charge_e": 2.73}, "O": {"coordination": 3.1, "bond_A": 2.109, "bader_charge_e": -1.37}}, "mean_anion_shifts_from_fluorite_A": {"tetragonal_along_a": 0.345, "polar_along_c": -0.162, "antipolar_along_c": -0.172}}, "gap_eV": {"r²SCAN+rVV10": 4.03, "HSE06": 5.15}}}, "with the layers changing roles": {"motion": "The spacer layers turn polar as the polar ones turn into spacers. Halfway is the Pbcn structure, or the tetragonal one where the antipolar shift vanishes.", "barrier_meV_per_formula_unit": {"r²SCAN+rVV10": 32.7, "r²SCAN": 31.1, "PBEsol": 33.4, "HSE06": 31.2}, "polarisation_uC_per_cm2": {"r²SCAN+rVV10": 40.0, "r²SCAN": 37.9, "PBEsol": 41.8, "LDA": 43.5}, "steepest_slope_as_a_field_there_and_back_MV_per_cm": {"r²SCAN+rVV10": [6.5, 3.6], "r²SCAN": [6.8, 3.9], "PBEsol": [6.9, 4.0], "LDA": [5.8, 3.7]}, "reversed_state's_energy_meV_per_formula_unit": {"r²SCAN+rVV10": 25.2, "r²SCAN": 23.1, "PBEsol": 24.7, "LDA": 28.3}, "antipolar_shift_near_halfway_A": {"r²SCAN+rVV10": 0.04, "r²SCAN": 0.04, "PBEsol": 0.03, "LDA": 0.03}, "r²SCAN+rVV10": {"anions'_mean_travel_against_the_cations_A": 0.431, "effective_charge_of_an_anion_over_that_travel_e": -1.97, "images": {"charge_switched_uC_per_cm2": [0.0, 3.2, 6.2, 9.8, 13.7, 17.8, 22.1, 26.4, 31.2, 35.8, 42.4, 48.4, 53.8, 59.0, 64.1, 68.3, 72.3, 76.2, 80.0], "energy_meV_per_formula_unit": [0.0, 1.1, 3.6, 7.8, 13.2, 17.9, 20.8, 21.2, 19.7, 18.2, 19.0, 22.6, 27.3, 31.2, 32.7, 32.0, 29.4, 26.5, 25.2], "largest_force_left_eV_per_A": 0.08}}, "top": {"r²SCAN+rVV10": {"a_b_c_A": [5.237, 5.054, 5.063], "volume_per_cation_site_A3": 33.5, "by_element": {"Al": {"coordination": 4.8, "bond_A": 1.884, "bader_charge_e": 2.59}, "Zr": {"coordination": 6.2, "bond_A": 2.128, "bader_charge_e": 2.69}, "Hf": {"coordination": 6.2, "bond_A": 2.118, "bader_charge_e": 2.73}, "O": {"coordination": 3.1, "bond_A": 2.105, "bader_charge_e": -1.37}}, "mean_anion_shifts_from_fluorite_A": {"tetragonal_along_a": 0.326, "polar_along_c": -0.112, "antipolar_along_c": 0.124}}, "gap_eV": {"r²SCAN+rVV10": 4.11, "HSE06": 5.21}}}, "across the cation planes": {"motion": "The threefold oxygens go on through a plane of cations, by the Pbcm structure. That moves charge the opposite way to the other two routes.", "barrier_meV_per_formula_unit": {"r²SCAN+rVV10": 133.0, "r²SCAN": 146.3, "PBEsol": 132.6, "LDA": 128.3, "HSE06": 163.8}, "polarisation_uC_per_cm2": {"r²SCAN+rVV10": 73.7, "r²SCAN": 75.1, "PBEsol": 72.1, "LDA": 72.1}, "steepest_slope_as_a_field_there_and_back_MV_per_cm": {"r²SCAN+rVV10": [16.7, 13.3], "r²SCAN": [17.6, 14.1], "PBEsol": [16.9, 14.0], "LDA": [17.6, 14.9]}, "reversed_state's_energy_meV_per_formula_unit": {"r²SCAN+rVV10": 13.8, "r²SCAN": 13.3, "PBEsol": 11.8, "LDA": 12.7}, "r²SCAN+rVV10": {"anions'_mean_travel_against_the_cations_A": 0.776, "effective_charge_of_an_anion_over_that_travel_e": -2.01, "images": {"charge_switched_uC_per_cm2": [0.0, 8.2, 18.4, 33.3, 52.6, 77.9, 97.4, 114.9, 129.0, 139.8, 147.4], "energy_meV_per_formula_unit": [0.0, 7.3, 34.3, 80.2, 113.5, 132.9, 118.2, 85.0, 46.9, 21.1, 13.8], "largest_force_left_eV_per_A": 0.04}}, "top": {"r²SCAN+rVV10": {"a_b_c_A": [5.253, 4.961, 5.001], "volume_per_cation_site_A3": 32.58, "by_element": {"Al": {"coordination": 5.2, "bond_A": 1.92, "bader_charge_e": 2.59}, "Zr": {"coordination": 6.2, "bond_A": 2.129, "bader_charge_e": 2.67}, "Hf": {"coordination": 6.2, "bond_A": 2.112, "bader_charge_e": 2.71}, "O": {"coordination": 3.1, "bond_A": 2.097, "bader_charge_e": -1.36}}, "mean_anion_shifts_from_fluorite_A": {"tetragonal_along_a": 0.365, "polar_along_c": 0.63, "antipolar_along_c": 0.629}}, "gap_eV": {"r²SCAN+rVV10": 3.78, "HSE06": 4.92}}}}, "easiest_uniform_route": {"r²SCAN+rVV10": "with the layers changing roles", "PBEsol": "with the layers changing roles", "HSE06": "with the layers changing roles"}, "lowest_free_path_found": {"search": "PET-MAD relaxed 14 paths, towards 3 reversed states. The one that was kept, by its r²SCAN+rVV10 top, began as the route with the layers changing roles, taken as a moving front. It has 2 high summits in PET-MAD, of which r²SCAN+rVV10 refined 1.", "barrier_meV_per_formula_unit": {"r²SCAN+rVV10": 27.6, "r²SCAN": 25.7, "PBEsol": 27.7, "LDA": 29.6, "HSE06": 25.1}, "r²SCAN+rVV10": {"barrier_eV_per_cell": 0.88, "barrier_over_the_lowest_uniform_one": 0.84, "rows_of_oxygen_at_the_top": {"under a fifth of the way": 0, "on their way": 5, "over four fifths of the way": 11}}, "top": {"r²SCAN+rVV10": {"a_b_c_A": [5.249, 5.046, 5.069], "volume_per_cation_site_A3": 33.56, "by_element": {"Al": {"coordination": 4.8, "bond_A": 1.879, "bader_charge_e": 2.59}, "Zr": {"coordination": 6.3, "bond_A": 2.13, "bader_charge_e": 2.69}, "Hf": {"coordination": 6.3, "bond_A": 2.118, "bader_charge_e": 2.73}, "O": {"coordination": 3.1, "bond_A": 2.106, "bader_charge_e": -1.37}}, "mean_anion_shifts_from_fluorite_A": {"tetragonal_along_a": 0.342, "polar_along_c": -0.146, "antipolar_along_c": 0.166}}, "gap_eV": {"r²SCAN+rVV10": 4.04, "HSE06": 5.14}}}, "changes": {"from": "Hf0.25Zr0.75O2, stress-free", "the barrier to uniform reversal by the tetragonal structure, in meV per formula unit": {"r²SCAN+rVV10": -13.0, "PBEsol": -12.0, "HSE06": -14.8, "methods_agree_on_the_sign": "yes among these, but there is no value in r²SCAN and LDA"}, "the barrier to uniform reversal with the layers changing roles, in meV per formula unit": "Not compared, as the two cases' bands pass by different structures halfway.", "the barrier to uniform reversal across the cation planes, in meV per formula unit": {"r²SCAN+rVV10": -5.6, "r²SCAN": -5.7, "PBEsol": -11.0, "LDA": -11.2, "HSE06": -8.8, "methods_agree_on_the_sign": "yes"}, "the barrier on the lowest free path found, in meV per formula unit": {"r²SCAN+rVV10": -23.5, "r²SCAN": -24.4, "PBEsol": -21.6, "LDA": -16.1, "HSE06": -24.3, "methods_agree_on_the_sign": "yes", "note": "The two paths lead to different reversed states, by different routes, which the methods can rank differently. The two paths differ in kind, as only one has its rows in step at its top."}, "the polarisation that reverses by the tetragonal structure, in μC/cm²": {"r²SCAN+rVV10": -14.4, "PBEsol": -11.7, "methods_agree_on_the_sign": "yes among these, but there is no value in r²SCAN and LDA"}, "the polarisation that reverses across the cation planes, in μC/cm²": {"r²SCAN+rVV10": 6.8, "r²SCAN": 6.9, "PBEsol": 5.5, "LDA": 5.7, "methods_agree_on_the_sign": "yes"}}, "r²SCAN+rVV10_structure_at_the_top_with_the_layers_changing_roles": {"cell_A": [[10.474, 0.0, 0.0], [0.0, 10.108, 0.0], [0.0, 0.0, 10.126]], "fractional_positions": {"Al": "0.9954 0.9980 0.0092; 0.2234 0.5068 0.2716", "Zr": "0.0104 0.9942 0.5285; 0.9992 0.2402 0.2583; 0.0068 0.4980 0.0212; 0.0127 0.4944 0.5165; 0.9973 0.7573 0.2621; 0.9774 0.7524 0.7671; 0.2439 0.0075 0.2713; 0.2575 0.0178 0.7574; 0.2608 0.2753 0.0420; 0.2588 0.2617 0.5189; 0.2383 0.4985 0.7721; 0.2575 0.7509 0.0279; 0.5017 0.9977 0.0275; 0.5039 0.9931 0.5224; 0.5131 0.4934 0.5245; 0.4957 0.7450 0.2719; 0.4822 0.7549 0.7751; 0.7439 0.9934 0.2742; 0.7623 0.2480 0.5241; 0.7531 0.4924 0.2730; 0.7382 0.4876 0.7747; 0.7553 0.7557 0.0247; 0.7575 0.7489 0.5194", "Hf": "0.9944 0.2436 0.7766; 0.2629 0.7379 0.5040; 0.5001 0.2540 0.2795; 0.4841 0.2603 0.7854; 0.5117 0.4967 0.0321; 0.7334 0.9939 0.7740; 0.7595 0.2472 0.0227", "O": "0.1607 0.1396 0.1475; 0.0917 0.1153 0.3850; 0.1580 0.1225 0.6269; 0.0813 0.0823 0.8767; 0.1055 0.3845 0.1539; 0.1659 0.3835 0.3961; 0.1024 0.3679 0.6504; 0.1412 0.3687 0.9005; 0.1661 0.6199 0.1385; 0.0924 0.6166 0.3730; 0.1643 0.6114 0.6216; 0.0883 0.6345 0.8853; 0.0970 0.8783 0.0973; 0.1494 0.8659 0.3849; 0.1038 0.8769 0.6711; 0.4117 0.1489 0.1298; 0.3460 0.1232 0.3897; 0.4079 0.1276 0.6447; 0.3288 0.1575 0.8830; 0.3527 0.4055 0.1689; 0.4154 0.3563 0.4202; 0.3538 0.3806 0.6577; 0.3913 0.3952 0.9081; 0.4188 0.6560 0.1072; 0.3386 0.6153 0.3653; 0.4147 0.6383 0.6203; 0.3260 0.6505 0.8671; 0.3508 0.8915 0.1454; 0.3996 0.8663 0.3952; 0.3487 0.8792 0.6358; 0.3755 0.8929 0.8931; 0.6627 0.1058 0.1216; 0.5903 0.1071 0.3746; 0.6653 0.0998 0.6183; 0.5777 0.1047 0.8712; 0.6078 0.3626 0.1503; 0.6573 0.3653 0.3975; 0.6034 0.3577 0.6518; 0.6398 0.3607 0.9032; 0.6645 0.6060 0.1228; 0.5937 0.6056 0.3728; 0.6704 0.5995 0.6187; 0.5762 0.6019 0.8673; 0.6013 0.8654 0.1457; 0.6471 0.8636 0.3957; 0.5997 0.8606 0.6467; 0.6358 0.8631 0.8972; 0.9174 0.1239 0.1084; 0.8414 0.1390 0.3679; 0.9156 0.1368 0.6239; 0.8270 0.1467 0.8615; 0.8578 0.3716 0.1444; 0.9081 0.3789 0.3911; 0.8552 0.3792 0.6471; 0.8957 0.3821 0.8961; 0.9107 0.6332 0.1244; 0.8439 0.6400 0.3702; 0.9152 0.6397 0.6187; 0.8297 0.6404 0.8708; 0.8492 0.8709 0.1550; 0.9019 0.8823 0.3979; 0.8487 0.8809 0.6480; 0.8960 0.8899 0.9034"}}, "notes_on_the_results": {"doubts": ["In r²SCAN, the reversed state of the route by the tetragonal structure relaxed to a structure nearer to the tetragonal phase. It ended 0.20 Å rms from the pure tetragonal phase, with 0 atoms over 0.7 Å from its sites, and 7% of the way to the antipolar phase.", "In LDA, the reversed state of the route by the tetragonal structure relaxed to a structure nearer to the tetragonal phase. It ended 0.15 Å rms from the pure tetragonal phase, with 0 atoms over 0.7 Å from its sites, and 9% of the way to the polar phase."]}, "run_times": ["tighter r²SCAN+rVV10 relaxations of the phases in our DFT code, 12 runs (95 atoms): 49 to 84 s each on 8 vCPUs (AMD EPYC 9755).", "one route's r²SCAN+rVV10 relaxations and elastic bands in our DFT code, with starts and steps from PET-MAD, 3 runs (95 atoms): 925 to 1,726 s each on 8 vCPUs (AMD EPYC 9755).", "a search for paths with PET-MAD, and its r²SCAN+rVV10 saddles in our DFT code, 2 runs (95 atoms): 823 to 1,712 s each on 16 vCPUs (AMD EPYC 9755).", "r²SCAN+rVV10 single points in our DFT code, with a search for lower electronic states and Bader charges (95 atoms): 1,940 s on 8 vCPUs (AMD EPYC 9755).", "the phases, bands and saddle relaxed again in r²SCAN, in our DFT code, with steps from PET-MAD (95 atoms): 1,604 s on 8 vCPUs (AMD EPYC 9755).", "tighter r²SCAN relaxations of the phases in our DFT code (95 atoms): 229 s on 8 vCPUs (AMD EPYC 9755).", "r²SCAN single points in our DFT code, with a search for lower electronic states (95 atoms): 782 s on 8 vCPUs (AMD EPYC 9755).", "the phases, bands and saddle relaxed again in PBEsol, in our DFT code, with steps from PET-MAD (95 atoms): 1,215 s on 8 vCPUs (AMD EPYC 9755).", "tighter PBEsol relaxations of the phases in our DFT code (95 atoms): 189 s on 8 vCPUs (AMD EPYC 9755).", "PBEsol single points in our DFT code, with a search for lower electronic states (95 atoms): 195 s on 8 vCPUs (AMD EPYC 9755).", "the phases, bands and saddle relaxed again in LDA, in our DFT code, with steps from PET-MAD (95 atoms): 1,181 s on 8 vCPUs (AMD EPYC 9755).", "tighter LDA relaxations of the phases in our DFT code (95 atoms): 184 s on 8 vCPUs (AMD EPYC 9755).", "LDA single points in our DFT code, with a search for lower electronic states (95 atoms): 155 s on 8 vCPUs (AMD EPYC 9755).", "HSE06 single points in our DFT code, with a search for lower electronic states, 3 runs (95 atoms): 12 to 59 s each on one H100.", "r²SCAN+rVV10 single points in our DFT code, with a search for lower electronic states and Berry phases (95 atoms): 2,548 s on 8 vCPUs (AMD EPYC 9755).", "r²SCAN single points in our DFT code, with a search for lower electronic states and Berry phases (95 atoms): 1,863 s on 8 vCPUs (AMD EPYC 9755).", "PBEsol single points in our DFT code, with a search for lower electronic states and Berry phases (95 atoms): 598 s on 8 vCPUs (AMD EPYC 9755).", "LDA single points in our DFT code, with a search for lower electronic states and Berry phases (95 atoms): 456 s on 8 vCPUs (AMD EPYC 9755).", "r²SCAN+rVV10 single points in our DFT code, with a search for lower electronic states, 2 runs (95 atoms): 241 to 256 s each on 8 vCPUs (AMD EPYC 9755, Intel Xeon 6975P-C)."]}